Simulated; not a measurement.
{"formula": "CaBi2O4", "space_group": "C2/m", "property": "surface energy and band edges", "of": {"face": "(0 0 1)", "termination": "O, with Bi at 0.33 Å beneath it as cut"}, "method": {"name": "r²SCAN on a slab, with HSE06 for the band edges that are marked so", "program": "dft", "known_error": "In our tests on ten faces, ionisation energies were on average 0.4 eV off in HSE06 and 0.8 in r²SCAN, and up to 1.1 and 1.7 too low (MgO), and seven faces' affinities 0.3 and 0.4 eV off on average, and up to 0.9 and 1.2; the surface energy is untested."}, "notes": ["The cut breaks 10.1 Bi–O (2.59 Å) bonds per nm², for the two new faces together.", "The slab is bare and stoichiometric. A learned potential (PET-OMat) chose its cut and starting positions, from which r²SCAN relaxed it, with its middle held. A reconstruction may have been missed."], "structure": {"cell": {"a": 11.241, "b": 3.519, "c": 6.653, "beta": 112.82}, "sites": [["Ca", "2a", 0, 0, 0], ["Bi", "4i", 0.2131, 0, 0.7294], ["O", "4i", 0.1831, 0, 0.3236], ["O", "4i", 0.368, 0, 0.0434]], "relaxed_in": "r²SCAN", "starting_structure": "a calculated one from the Alexandria database", "slab": {"atoms": 28, "thickness_A": 24.5, "surface_cell": {"a": 3.52, "b": 5.89, "gamma": 107.4}}}, "values": {"surface_energy_J_per_m2": 0.26, "ionisation_energy_eV": 5.85, "electron_affinity_eV": 3.61, "ionisation_energy_hse06_eV": 6.27, "electron_affinity_hse06_eV": 3.36, "gap_at_face_eV": 2.24, "tensile_surface_stress_averaged_over_directions_N_per_m": 0.5, "outer_atoms_move_out_from_slab_middle_A": {"O": -0.01}}, "ground_state": {"method": "r²SCAN", "program": "dft", "energy_above_hull_meV_per_atom": 27, "magnetic_order": "none"}, "notes_on_the_results": {"notes": ["The values leave out spin–orbit coupling, which takes the crystal's gap from 2.24 to 2.17 eV, and can move both band edges.", "The remaining notes are on the crystal's structure and ground state.", "The crystal lies 27 meV per atom above another structure of this formula, one from the Materials Project in space group C2/c.", "Without spin–orbit coupling, a wide gap in r²SCAN of an oxide of Bi is typically within about 10% of the measured edge of absorption."]}, "run_times": {"this_property": ["The learned potential PET-OMat, first guess at the structure, which DFT may not use (7 atoms): 10 s on 4 vCPUs (AMD EPYC).", "The learned potential PET-OMat, screening and relaxations of candidate slabs, 3 runs (at most 128 atoms): from 29 s (1 face) to 2.8 min (15 faces) on 16 vCPUs (AMD EPYC), summing to 3.9 min.", "r²SCAN relaxation in a fixed cell, 6 runs (cell with vacuum): from 10 s (21 atoms, 15 k-points, 7 steps) to 29 s (42 atoms, 10 k-points, 6 steps) on 16 vCPUs (AMD EPYC), summing to 1.7 min.", "r²SCAN single point, 10 runs: from 8 s (7 atoms, 90 k-points) to 43 s (28 atoms, 12 k-points, cell with vacuum) on 4 vCPUs (AMD EPYC), summing to 3.9 min.", "r²SCAN single point, 2 runs (cell with vacuum): 14 s (28 atoms, 36 k-points) and 17 s (42 atoms, 12 k-points) on 16 vCPUs (AMD EPYC).", "r²SCAN single point with band energies, 3 runs (cell with vacuum): from 22 s (28 atoms, 18 k-points, bands at 31 k-points) to 34 s (42 atoms, 12 k-points, bands at 23 k-points) on 16 vCPUs (AMD EPYC), summing to 83 s.", "r²SCAN single point with band energies, 2 runs (7 atoms, bands at 1 k-point): 7 s (72 k-points) and 8 s (80 k-points) on 4 vCPUs (AMD EPYC).", "HSE06 single point with band energies (7 atoms, 80 k-points, bands at 2 k-points): 10 s on 16 vCPUs (AMD EPYC).", "HSE06 single point, 3 runs (cell with vacuum): from 29 s (21 atoms, 8 k-points) to 36 s (28 atoms, 8 k-points) on 16 vCPUs (AMD EPYC), summing to 96 s.", "Together these used 2.7 vCPU-hours.", "These runs were for 3 cuts of its faces together."]}}